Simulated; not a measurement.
{"material": "amorphous SiO₂/largely crystalline HfO₂ with an oxide layer of 75% Sr and 25% Tc", "family": "dipole layers between amorphous silica and largely crystalline hafnia", "design": {"dopant": "Tc", "codopant": "Sr", "share": 75}, "added_cations_1e14_per_cm2": {"Sr": 5.44, "Tc": 1.81}, "method": "Learned potentials made this structure. NEP89 quenched the two films, and PET-MAD relaxed them, and then, with every mass set to 25 u, melted the middle of the stack at 5000 K, held it at 3200 K for 4.5 ps, cooled it to 1400 K in 9 ps and then to 100 K, and relaxed it. r²SCAN at 500 eV (PAW, Γ point, dipole correction) then relaxed it for up to 12 steps, towards 0.12 eV/Å. Atoms tagged 0 stayed where the potentials put them, and those tagged 2 moved as one body. The undoped stacks' and crystalline oxides' values were calculated beforehand in the DFT code, with the same PAW files. A threshold shift is the vacuum step of a blank, which is the same stack with a layer of HfO₂, less this stack's. In trials with Tc alone, no chain of bonds joined the silica to the hafnia in 8 of 11 cells. The shift of such a cell is that of two separate faces with the oxide between them, and not of a bonded gate stack.", "check_against_measurements": "This method missed its check: for six elements, differences between mean shifts were 0.32 V off, where 0.25 was allowed and predicting no change gives 0.44. That supports a large change's direction, and not its size. The other quantities are unchecked. Measured with Sr alone, in other stacks: the most negative of five caps of unknown dose (Kirsch et al., Applied Physics Letters, 2008), whose shifts were 0.25 to 0.6 V in size (Sivasubramani et al., VLSI Symposium 2007). No measured shift was compared for Tc.", "limits": "There is no silicon channel, gate metal or fixed charge, and the layer was put at the interface by hand. The potentials have no explicit long-range electrostatics. PET-MAD's energies favour large dipoles more than r²SCAN's do, so it probably exaggerates differences between layers. The slab's free faces can set its gap. The melt's height is fixed by an assumed volume for each oxide, which the added thickness mostly repeats.", "note": "This is one small glass. Its step scatters from glass to glass by 0.6 to 1.2 V, depending on the layer, so only the mean of many is a prediction. A state's shares are as the DFT code divides it among the atoms, and another division would give other shares.", "zero_of_the_shifts": "The blank only adds HfO₂ to HfO₂, which should shift nothing, yet its vacuum step lies 0.26 ± 0.05 V from that of the stack with no layer, for an unknown cause. So the zero of these shifts is unsure by about that much, and those from the blank were mostly more negative than the measured ones.", "threshold_shift_of_all_cells_V": {"mean": -0.883, "standard_error": 0.09, "cells": 110, "mean_from_the_stack_with_no_layer": -0.602}, "left_out_of_the_mean_because": "the gap was under 0.2 eV", "r2SCAN": {"vacuum_step_hafnia_less_silica_eV": -0.735, "slab_gap_eV": 0.085, "highest_filled_state_shares": {"O": 0.94, "Si": 0.03, "Hf": 0.0, "Sr": 0.02, "Tc": 0.0}, "lowest_empty_state_shares": {"O": 0.48, "Si": 0.0, "Hf": 0.01, "Sr": 0.01, "Tc": 0.49}, "threshold_shift_V": -0.693, "largest_force_left_eV_per_angstrom": 0.111, "dopants": {"Sr": {"effective_coordination_number": 5.4, "oxygen_bond_angstrom": 2.524, "share_of_its_oxygens_on_Si": 0.37, "share_of_its_oxygens_on_Hf": 0.52}, "Tc": {"effective_coordination_number": 4.28, "oxygen_bond_angstrom": 1.748, "share_of_its_oxygens_on_Si": 0.22, "share_of_its_oxygens_on_Hf": 0.33}}, "Si_O_Si_bridges": 44, "oxygens_on_one_Si": 8, "O_O_bonds": 0}, "structure_from_the_learned_potentials": {"cell_angstrom": [10.5, 10.5, 30.0], "elements": "O Si Si Si O O O Si O O O Si Si O Si O Si Si Si O Si O O Si O O O Si Si O O O O O Si O O Si O O Si O O O O Si O O Si O O O O Si O Si O O O Si Si O O Si O O O O O O O O O O O O O O O Hf O O O Hf O O O Hf O O Hf O Hf O O O O Hf O O O Hf O O Hf O O Hf Hf Hf O O O Hf O Hf O O O O O Hf Hf Hf Hf O O O Hf Hf O O Hf O O O Hf Hf Hf O Hf O O O O O Sr O Sr O Tc O Tc Sr O Sr O O O O Sr O O O Sr", "tags": "001111000001101110010001101001100011101001111100110101001111100011011110122121111112121212212111211222211221211221212212121221111222122211212221111111111111111111111", "positions_angstrom": [[3.377, 3.662, 5.949], [4.443, 4.417, 6.933], [7.296, 6.762, 9.035], [3.472, 1.354, 11.616], [6.468, 7.946, 12.332], [3.56, 3.896, 15.683], [4.053, 10.207, 8.398], [3.452, 9.07, 7.395], [10.32, 10.194, 5.763], [0.429, 7.787, 7.046], [9.6, 4.135, 7.26], [7.014, 9.405, 12.865], [5.067, 0.294, 9.468], [0.727, 4.237, 5.305], [5.107, 3.529, 12.548], [5.349, 1.856, 9.188], [9.627, 8.733, 12.759], [1.226, 7.245, 8.394], [0.24, 4.218, 8.379], [4.185, 4.653, 13.245], [5.361, 7.169, 6.877], [0.87, 9.965, 8.218], [9.397, 2.346, 5.272], [7.522, 6.773, 11.977], [0.815, 1.09, 10.106], [4.699, 8.564, 6.491], [8.13, 2.35, 10.35], [9.644, 3.925, 5.674], [10.428, 0.563, 8.893], [0.33, 8.076, 13.742], [9.079, 10.426, 9.397], [4.219, 6.012, 6.81], [7.773, 5.666, 7.905], [6.551, 6.678, 5.885], [0.607, 0.852, 11.688], [5.22, 3.88, 10.958], [10.346, 3.883, 9.941], [0.819, 9.331, 6.717], [4.35, 2.083, 12.776], [2.749, 7.837, 8.232], [1.814, 3.294, 6.152], [8.168, 8.087, 9.371], [2.12, 0.795, 12.334], [5.99, 10.208, 13.706], [6.573, 3.403, 13.218], [3.157, 5.05, 14.463], [6.019, 4.172, 6.54], [0.948, 5.666, 8.49], [7.846, 9.601, 9.895], [6.425, 9.994, 9.295], [9.992, 1.498, 7.639], [7.761, 9.901, 11.495], [1.41, 1.772, 5.742], [4.488, 3.102, 9.73], [2.364, 9.515, 6.267], [7.235, 5.285, 6.395], [3.664, 6.464, 15.044], [3.156, 2.474, 10.472], [0.812, 7.609, 9.91], [9.314, 3.046, 11.034], [7.953, 4.275, 13.394], [4.112, 3.984, 8.458], [5.928, 7.349, 8.405], [10.37, 1.303, 6.058], [7.214, 6.084, 10.535], [10.262, 2.148, 12.103], [1.483, 3.366, 7.75], [9.1, 7.402, 11.948], [4.356, 0.165, 10.95], [9.002, 4.279, 12.12], [1.622, 5.021, 14.045], [8.346, 4.826, 5.279], [4.307, 1.535, 16.538], [3.406, 5.352, 22.911], [10.404, 0.101, 22.908], [8.687, 3.944, 20.714], [6.904, 7.879, 22.72], [6.931, 6.77, 19.205], [8.677, 6.744, 21.068], [3.393, 8.168, 20.585], [5.148, 9.169, 20.581], [3.016, 1.616, 18.823], [10.399, 1.498, 19.125], [10.406, 3.878, 24.296], [10.328, 6.802, 19.125], [8.654, 2.584, 24.668], [3.494, 6.652, 19.131], [1.655, 1.214, 23.19], [5.141, 1.504, 20.984], [5.154, 7.836, 24.676], [3.406, 3.876, 24.293], [6.86, 4.218, 19.008], [5.157, 1.213, 23.19], [0.132, 10.4, 15.438], [10.388, 9.512, 19.053], [7.33, 9.337, 18.792], [3.404, 2.625, 22.707], [8.692, 0.222, 19.469], [5.032, 4.001, 20.705], [1.659, 5.024, 24.727], [3.405, 0.098, 22.904], [8.655, 6.47, 23.208], [1.654, 2.584, 24.661], [5.276, 5.889, 17.297], [1.488, 5.641, 19.221], [8.655, 10.281, 24.724], [10.406, 5.354, 22.915], [6.922, 8.212, 20.615], [10.404, 9.133, 24.303], [1.55, 0.12, 19.497], [7.185, 1.556, 18.921], [5.155, 2.583, 24.662], [10.398, 2.629, 22.709], [8.666, 5.454, 19.268], [5.156, 5.023, 24.726], [10.352, 8.132, 20.65], [10.396, 7.88, 22.721], [8.652, 7.838, 24.682], [8.623, 1.471, 21.089], [6.904, 2.627, 22.708], [5.174, 6.711, 21.094], [8.654, 1.217, 23.193], [6.897, 2.77, 20.512], [5.157, 6.465, 23.204], [6.906, 3.876, 24.296], [4.843, 8.671, 16.696], [8.453, 5.542, 17.263], [3.783, 3.91, 18.38], [5.294, 5.537, 19.4], [3.405, 9.132, 24.299], [6.907, 5.352, 22.912], [1.656, 10.279, 24.721], [10.464, 2.933, 20.507], [5.154, 10.279, 24.722], [1.652, 7.837, 24.674], [8.657, 5.025, 24.728], [3.682, 7.05, 16.957], [3.47, 2.715, 20.595], [6.905, 9.131, 24.302], [1.697, 1.48, 21.074], [1.655, 6.466, 23.204], [6.906, 0.099, 22.908], [3.403, 7.877, 22.719], [8.652, 9.323, 20.978], [1.63, 6.761, 21.003], [7.429, 5.83, 13.281], [4.097, 10.078, 14.896], [9.856, 7.887, 16.401], [0.683, 5.879, 11.48], [2.971, 9.315, 18.893], [3.201, 2.782, 17.136], [8.417, 9.127, 13.77], [0.465, 8.753, 15.456], [6.794, 3.963, 16.584], [1.889, 5.936, 17.278], [7.175, 7.683, 16.944], [2.11, 8.586, 15.97], [8.552, 3.956, 14.82], [1.611, 9.297, 21.018], [1.838, 3.996, 20.477], [5.146, 0.029, 18.598], [10.42, 9.931, 12.06], [1.546, 2.617, 16.811], [10.425, 4.294, 18.878], [10.5, 4.779, 16.105]]}, "structure_after_r2SCAN": {"cell_angstrom": [10.5, 10.5, 30.0], "elements": "O Si Si Si O O O Si O O O Si Si O Si O Si Si Si O Si O O Si O O O Si Si O O O O O Si O O Si O O Si O O O O Si O O Si O O O O Si O Si O O O Si Si O O Si O O O O O O O O O O O O O O O Hf O O O Hf O O O Hf O O Hf O Hf O O O O Hf O O O Hf O O Hf O O Hf Hf Hf O O O Hf O Hf O O O O O Hf Hf Hf Hf O O O Hf Hf O O Hf O O O Hf Hf Hf O Hf O O O O O Sr O Sr O Tc O Tc Sr O Sr O O O O Sr O O O Sr", "tags": "001111000001101110010001101001100011101001111100110101001111100011011110122121111112121212212111211222211221211221212212121221111222122211212221111111111111111111111", "positions_angstrom": [[3.377, 3.662, 5.949], [4.443, 4.417, 6.933], [7.289, 6.752, 9.024], [3.43, 1.483, 11.602], [6.378, 7.985, 12.297], [3.62, 4.532, 15.408], [4.053, 10.207, 8.398], [3.452, 9.07, 7.395], [10.32, 10.194, 5.763], [0.429, 7.787, 7.046], [9.6, 4.135, 7.26], [6.891, 9.448, 12.81], [5.03, 0.287, 9.508], [0.727, 4.237, 5.305], [5.135, 3.655, 12.482], [5.353, 1.824, 9.152], [9.376, 8.933, 12.652], [1.226, 7.245, 8.394], [0.24, 4.218, 8.379], [4.306, 4.936, 13.003], [5.361, 7.169, 6.877], [0.87, 9.965, 8.218], [9.397, 2.346, 5.272], [7.46, 6.811, 11.978], [0.785, 1.107, 10.121], [4.699, 8.564, 6.491], [8.191, 2.206, 10.472], [9.644, 3.925, 5.674], [10.428, 0.563, 8.893], [0.097, 8.327, 13.791], [9.052, 10.42, 9.326], [4.219, 6.012, 6.81], [7.773, 5.666, 7.905], [6.551, 6.678, 5.885], [0.597, 0.958, 11.716], [5.326, 3.849, 10.883], [10.302, 3.887, 9.915], [0.819, 9.331, 6.717], [4.257, 2.276, 12.777], [2.749, 7.837, 8.232], [1.814, 3.294, 6.152], [8.192, 8.066, 9.316], [2.115, 0.904, 12.361], [5.861, 10.438, 13.366], [6.558, 3.447, 13.225], [3.232, 5.541, 14.093], [6.019, 4.172, 6.54], [0.948, 5.666, 8.49], [7.888, 9.554, 9.876], [6.381, 9.942, 9.56], [9.992, 1.498, 7.639], [7.995, 9.714, 11.541], [1.41, 1.772, 5.742], [4.53, 3.094, 9.693], [2.364, 9.515, 6.267], [7.235, 5.285, 6.395], [3.676, 7.01, 14.565], [3.154, 2.566, 10.432], [0.759, 7.665, 9.869], [9.318, 3.067, 11.038], [7.95, 4.322, 13.338], [4.112, 3.984, 8.458], [5.928, 7.349, 8.405], [10.37, 1.303, 6.058], [7.173, 6.123, 10.535], [10.358, 2.312, 12.134], [1.483, 3.366, 7.75], [9.028, 7.439, 12.009], [4.271, 0.26, 10.962], [8.936, 4.35, 12.032], [1.708, 5.388, 13.662], [8.346, 4.826, 5.279], [4.464, 2.179, 16.198], [3.492, 6.101, 22.507], [10.491, 0.85, 22.504], [8.794, 4.688, 20.318], [6.99, 8.628, 22.317], [7.001, 7.503, 18.778], [8.744, 7.489, 20.65], [3.478, 8.894, 20.186], [5.24, 9.894, 20.182], [3.087, 2.316, 18.435], [10.481, 2.227, 18.711], [10.492, 4.627, 23.892], [10.414, 7.52, 18.736], [8.74, 3.334, 24.264], [3.558, 7.367, 18.684], [1.741, 1.964, 22.786], [5.235, 2.243, 20.55], [5.24, 8.586, 24.272], [3.492, 4.626, 23.889], [6.947, 4.971, 18.682], [5.243, 1.963, 22.786], [0.072, 10.913, 14.973], [10.473, 10.235, 18.666], [7.416, 10.069, 18.37], [3.49, 3.375, 22.303], [8.77, 0.952, 19.054], [5.102, 4.761, 20.343], [1.745, 5.774, 24.323], [3.491, 0.848, 22.501], [8.741, 7.219, 22.804], [1.74, 3.333, 24.257], [5.353, 6.5, 16.882], [1.564, 6.366, 18.822], [8.742, 11.03, 24.32], [10.492, 6.103, 22.511], [7.014, 8.941, 20.208], [10.49, 9.883, 23.899], [1.615, 0.824, 19.143], [7.282, 2.328, 18.491], [5.241, 3.332, 24.258], [10.484, 3.379, 22.305], [8.75, 6.184, 18.874], [5.242, 5.772, 24.322], [10.425, 8.858, 20.258], [10.482, 8.63, 22.318], [8.738, 8.587, 24.279], [8.704, 2.214, 20.667], [6.99, 3.376, 22.304], [5.237, 7.458, 20.679], [8.741, 1.966, 22.789], [6.996, 3.504, 20.133], [5.243, 7.215, 22.8], [6.993, 4.626, 23.892], [4.842, 9.254, 16.296], [8.532, 6.199, 16.846], [3.985, 4.545, 17.987], [5.371, 6.276, 19.021], [3.491, 9.882, 23.896], [6.993, 6.102, 22.509], [1.742, 11.029, 24.317], [10.551, 3.656, 20.103], [5.24, 11.028, 24.318], [1.738, 8.587, 24.271], [8.743, 5.774, 24.324], [3.747, 7.598, 16.502], [3.575, 3.457, 20.242], [6.991, 9.881, 23.898], [1.777, 2.232, 20.67], [1.741, 7.216, 22.8], [6.992, 0.848, 22.504], [3.489, 8.626, 22.315], [8.73, 10.07, 20.566], [1.73, 7.493, 20.592], [7.349, 5.856, 13.264], [3.994, 10.715, 14.631], [9.874, 8.716, 16.446], [0.618, 5.955, 11.42], [3.066, 10.091, 18.526], [3.329, 3.379, 16.818], [8.215, 9.21, 13.821], [0.418, 9.3, 15.274], [6.861, 4.483, 16.373], [1.937, 6.533, 16.849], [7.211, 8.342, 16.5], [2.092, 9.196, 15.698], [8.637, 4.051, 14.727], [1.687, 10.022, 20.642], [1.948, 4.721, 20.022], [5.266, 0.735, 18.238], [10.389, 10.069, 12.113], [1.686, 3.152, 16.418], [10.505, 5.004, 18.466], [10.555, 5.174, 15.836]]}, "run_times": ["melt and quench of 2 cells with the learned potential PET-MAD, 64 runs (165 atoms): 2,570 to 5,866 s each on 4 vCPUs (AMD EPYC, Intel Xeon).", "r²SCAN relaxation, 127 runs (165 atoms): 171 to 1,228 s each on 16 vCPUs (AMD EPYC, Intel Xeon).", "HSE06 single point, 4 runs (165 atoms): 699 to 2,235 s each on 16 vCPUs (AMD EPYC, Intel Xeon)."]}